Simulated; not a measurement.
{"formula": "V4GaC2P", "space_group": "P-6m2", "property": "optical response and colour of a metal", "method": {"name": "r²SCAN", "program": "dft", "known_error": "In our tests on 21 metals, its reflectance near 633 nm missed the measured one by 4 percentage points in the median, but by 19 to 28 in copper, TiN and AuAl₂, and in an earlier test by 38 in VN."}, "notes": ["The spectrum is that of independent particles, without local fields or spin–orbit coupling. The free electrons' damping isn't calculated, but taken as 0.1 eV. The transitions between bands are smeared by 0.1 eV, and their lifetimes, which would smooth peaks and dips, are left out.", "A reflectance is a flat surface's at normal incidence, and the colour is that of its mirror reflection in daylight. They and ε are means over polarisations. The film is free-standing and has that mean ε, and the sunlight is AM1.5G. The sphere is far smaller than the wavelength, and a value for a range is a mean over photon energy.", "The lowest plasmon is taken as the first energy at which ε₁ rises through zero with an ε₂ under 2, or under 5 if that zero is sharp. The strongest peak of energy loss can lie far higher. Over 8 eV ε₁ often grazes zero, so the plasmon can be many eV wide, and another zero could have counted. Its energy hasn't been tested against measurement."], "structure": {"cell": {"a": 2.993, "c": 11.777}, "sites": [["V", "2g", 0, 0, 0.3601], ["V", "2h", "1/3", "2/3", 0.1758], ["Ga", "1a", 0, 0, 0], ["C", "2i", "2/3", "1/3", 0.2633], ["P", "1d", "1/3", "2/3", 0.5]], "relaxed_in": "r²SCAN", "starting_structure": "a calculated one from the Open Quantum Materials Database"}, "values": {"unscreened_plasma_energy_of_free_electrons_eV": 3.18, "least_unscreened_plasma_energy_over_polarisations_eV": 1.96, "polarisation_of_plasmon_and_onset": "across c", "lowest_plasmon_eV": 22.26, "interband_onset_eV": null, "reflectance_percent": {"450 nm": 47, "550 nm": 53, "633 nm": 51, "650 nm": 50}, "permittivity_at_633_nm": {"ε1": 6.0, "ε2": 20}, "interband_ε2": {"0.5 eV": 49, "0.75 eV": 29, "1 eV": 37, "1.25 eV": 30, "1.5 eV": 32, "2 eV": 20, "3 eV": 14, "5 eV": 14}, "colour_CIELAB": {"L*": 78, "a*": -4, "b*": 6, "C*": 7}, "sunlight_absorbed_by_an_opaque_piece_percent": 46, "daylight_through_a_10_nm_film_percent": 21, "width_of_hyperbolic_range_eV": 0.0, "absorption_of_a_small_sphere_in_water_um2_per_um3": {"400 to 700 nm": 12, "700 to 1350 nm": 4.4}, "mean_interband_ε2_from_800_to_2500_nm": 34}, "ground_state": {"method": "r²SCAN", "program": "dft", "energy_above_hull_meV_per_atom": 0, "magnetic_order": "none"}, "notes_on_the_results": {"notes": ["The free electrons' plasma energy is 3.18 eV (3.6 across c and 2.0 along c). The plasmon is given for light polarised across c, where the crystal conducts best. That polarisation's ε₁ first rises through zero at 0.73 eV, but with an ε₂ of 22 that is too damped to count as a plasmon. The lowest zero that is sharp, or has little loss, is the plasmon at 22.26 eV.", "Up to 8 eV, the mean ε₂ of the transitions between bands has local peaks of 39 at 1.1 eV and 15 at 5.2 eV. For light polarised across c, the ε₂ of the transitions between bands is already over 1 at 0.3 eV, the lowest energy that is looked at, so no onset is given. A clear window, in which it stays under 1 just above the plasmon, is looked for only where the plasmon lies under 5 eV.", "At 633 nm, by axis, ε is 10 + 17i across c and −3.0 + 26i along c. Depending on the polarisation, it reflects 46% across c and 60% along c, a contrast of 14 points.", "The absorption of a small sphere of it in water has no strong, clear peak between 0.5 and 5 eV, but rises to 31 μm² per μm³ by 5 eV. The sphere's plasmon needs ε₁ near −3.5 and a small ε₂.", "From 1.62 eV to 2.61 eV, ε₁ is negative for one polarisation and positive for another, and that is the widest of several such stretches. But to count as hyperbolic it has to be larger in size than ε₂ in both, and no such range is 0.05 eV wide. Within that stretch it comes nearest at 1.76 eV, where ε is 5.3 + 16i across c and −7.4 + 34i along c."]}, "run_times": {"this_property": ["r²SCAN single point with independent-particle optics (8 atoms, 900 k-points, 51 empty bands, k·p interpolation between the k-points): 12 min on 4 vCPUs (AMD EPYC)."]}}